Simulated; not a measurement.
{"formula": "Au3Ga", "space_group": "Cmcm", "property": "orbital make-up of the electronic states", "method": {"name": "r²SCAN, with Löwdin's projections of the states", "program": "our DFT code", "known_error": "In our tests on 61 crystals, our DFT code and VASP agreed within 0.05 eV on a centre and 1 point on a share nine times in ten, but another choice of orbitals often changes a share by 10 to 60% of itself, and typically moves a centre by 0.1 eV, or by 0.3 for an early metal's d and 0.7 for a metal's p."}, "notes": ["Our DFT code projects the states on free atoms' orbitals, made orthogonal by Löwdin's method, and our own script averages over energy, so counts and shares are approximate.", "A shell's centre is the mean energy of the middle 80% of its filled states, over all its element's atoms, and its marks are the means around their 10% and 90% points. Its count includes its share of the bonds, so a formally empty shell has one too.", "Energies are from the Fermi level, and states are counted down to −12 eV, or −17 for Ga 4s and Ga 4p. A shell may have gaps between its marks, so its centre is a mean and needn't be a level. Weight in a distant band can pull a mark far out, and the centre too.", "Densities of states are of both spins, and are converged to about 5%, except beside narrow peaks and in dips. Those at the Fermi level are averaged over about 0.1 eV, so beside a steep edge they take in its tail.", "The rest of the states lies in shells that aren't named, such as most elements' outer s, or in no orbital, as between the atoms. Most metals' empty p shells aren't projected on, so their neighbours' counts and shares take in part of that weight.", "These states are calculated without spin–orbit coupling, which would split Au 5d."], "values": {"filled_shells": {"Au 5d": {"electrons_per_atom": 9.7, "centre_eV": -4.74, "lower_mark_eV": -6.5, "upper_mark_eV": -3.0}, "Ga 4s": {"electrons_per_atom": 1.4, "centre_eV": -6.98, "lower_mark_eV": -9.9, "upper_mark_eV": -1.2}, "Ga 4p": {"electrons_per_atom": 2.4, "centre_eV": -4.35, "lower_mark_eV": -8.0, "upper_mark_eV": -0.7}}, "states_at_the_fermi_level_per_eV_per_atom": 0.23, "mean_states_per_eV_per_atom_in_ranges_from_the_fermi_level": {"−1.5 to 0 eV": 0.29, "−0.3 to 0 eV": 0.24, "0 to 0.3 eV": 0.23, "0 to 1.5 eV": 0.26}, "shares_at_the_fermi_level_percent": {"Ga 4p": 27, "Au 5d": 23, "Ga 4s": 14, "the rest": 36}, "states_at_the_fermi_level_per_eV_per_atom_of_its_element": {"Au 5d": 0.071, "Ga 4s": 0.13, "Ga 4p": 0.25}}, "structure": {"cell": {"a": 3.287, "b": 11.663, "c": 7.282}, "sites": [["Au", "4c", 0, 0.0572, 0.25], ["Au", "8f", 0, 0.3791, 0.0553], ["Ga", "4c", 0, 0.7466, 0.25]], "relaxed_in": "r²SCAN", "starting_structure": "a calculated one from the Alexandria database"}, "ground_state": {"method": "r²SCAN", "program": "our DFT code", "energy_above_hull_meV_per_atom": 23, "magnetic_order": "none"}, "notes_on_the_results": {"notes": ["Within 1.5 eV of the Fermi level the density of states, per eV and atom and averaged over about 0.1 eV, is highest (0.38) at the upper end of that range. Within 1.5 eV of the Fermi level it is lowest (0.22) at −0.05 eV."]}, "run_times": {"this_property": ["Our DFT code, r²SCAN single point with density of states (8 atoms, 605 k-points, 3,969-point k-mesh for the density of states): 41 s on 16 vCPUs (AMD EPYC)."]}}